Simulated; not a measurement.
{"film": "amorphous In–Sn–Zn oxide (In:Sn:Zn = 1:1:1)", "defect": "one added H", "series": "Added H atoms in amorphous In–Sn–Zn oxide (In:Sn:Zn = 1:1:1), from site to site", "method": "Plane-wave PAW DFT in our DFT code, at the one k-point (¼, ¼, ¼) and at the film's own fixed lattice. r²SCAN found the structures, with the middle of a smooth cutoff at 330 eV in the searches and then at 540 eV. HSE06, DD-PBE0 and HISS are single points at those structures, at 510 eV. DD-PBE0 has 1/ε∞ = 0.256 of exact exchange, by the film's calculated ε∞, and HISS is a double range-separated hybrid. An even number of electrons was relaxed without spin, and then tested for a lower magnetic state in r²SCAN, but in the hybrids only at saddles with a narrow gap. \"HSE06, relaxed\" is no single point, but has each structure converged again in HSE06. At each charge DFT relaxed starting structures about the site, and for a full shell that stayed there a learned potential proposed more. The lowest form at the site was taken, which needn't be the lowest in the cell. Where hops were searched, it then settled, step by step, into any lower minimum that it reaches with its electrons kept, either over less than 0.2 eV or, if that minimum is no hop away, by a way no higher than its lowest hop. Values are for the settled form unless they say otherwise. H was searched throughout one sphere, of radius 3.5 Å about an O, so its forms lie at different places. At +1 it's a hydroxyl. At −1 it was searched as H⁻ on metal, and separately as a hydroxyl beside two electrons that metals trap within 4.2 Å of the H, and a level takes the lower of those in each method unless it says otherwise. That second search mostly began by drawing two metals together as the O between them made way, or by making room for a lone pair on any Sn, Sb or Ge. It had no learned potential, hops or settling, so how fast its form arises is unknown, and charge 0 wasn't started from it. A hop moves an O or H by over 1.5 Å to another site, or changes what an H is bonded to. It keeps any trapped electrons at every minimum and saddle on its way, and in r²SCAN has a barrier back of at least 0.15 eV. Its barrier is r²SCAN's highest saddle over the start, with no zero-point energy or correction for images. Where it has several, those within 0.1 eV of that one were tested too, and some lower ones, as where its prefactor is large. Its rate adds the waiting time over any of them that lengthens the wait by a quarter or more in some method. An untested one may still be the slowest. A rate is along that one way, and counts no time in any minimum but the start. A hop's end may fall further. A single hop may be undone, so these aren't the activation energies of diffusion. Climbing-image nudged elastic bands (NEBs) ran towards the likeliest neighbouring minima. A saddle was sought at each hump, and any that converged was relaxed down both sides, until saddles, or NEBs with no hump, joined the two ends, or a few rounds had run. The lowest hops found are given, with each sort of end in turn. Rates are from harmonic transition-state theory with quantum modes and no thermal expansion, times Skodje and Truhlar's tunnelling factor for a parabolic barrier. A prefactor is one saddle's rate divided by exp(−barrier/kT), so it includes the zero-point energy, which the barrier leaves out. Every method's rate has r²SCAN's prefactor, in which any other mode within 15 cm⁻¹ of zero counts as 15. The modes are the whole cell's, at the lower cutoff. Structures and charges are r²SCAN's. A metal counts as bonded to O and to H within 2.65 and 2.45 Å for In, 2.6 and 2.35 Å for Sn and 2.5 and 2.25 Å for Zn. A bond to O is broken or made if it passes that by 0.15 Å on both sides. Coordinates are in Å from the O, the vacant site, the H or the middle of two H.", "film's_making": "The film is modelled by 6 cubic and periodic cells of 150 atoms, with no surface and no hydrogen of their own. They're fully oxidised (In at +3, Sn at +4, Zn at +2), so no cation dopes them, and they have no carriers. A learned potential cooled each from a melt, at 30 K/ps from 1,900 to 700 K, at no pressure. Its cations began mixed at random, and cells so small can't show whether they would separate. 1 more of this film's cells was dropped for beginning to crystallise. r²SCAN relaxed the cells to zero pressure, though a cube keeps a shear stress, mostly of 1 to 2 GPa, and aged them: it put a vacancy (neutral, and +2) or a proton at each O, or a hydride beside each metal atom, relaxed, undid that and relaxed again, and kept forms that were over 0.04 eV lower with no O–O or metal–metal bond. A wider search can still find lower ones. A sputtered or ALD film isn't made so, and its structure may differ.", "known_errors": "A random sample of defects was repeated, across some tens of amorphous oxides of In or Sn with various other cations. At the same structures, 55 r²SCAN barriers differed in VASP by 0.04 eV (root mean square; 5% of their mean). Against the RPA at the same structures, 227 barriers differed by 14% of their mean in r²SCAN, 8% in HSE06, 7% in DD-PBE0 and 18% in HISS (root mean squares). On average r²SCAN's were 7% lower, and HISS's 7% higher. The following tests are of the same methods in amorphous In–Ga–Zn oxides, and not in this film. At 34 sites r²SCAN's search was repeated with twice the effort and another seed. Of their 50 lowest barriers, 37 stayed within 0.05 eV. The rest moved by a median of 24%, and three several-fold, mostly as the defect began in another form. At the full cutoff and with opposite finite differences, 12 hops' r²SCAN prefactors moved by 0.08 of a decade (root mean square; 20%), but the harmonic approximation itself wasn't tested. Converged again in cells eight times as large, in r²SCAN at the lower cutoff, 61 barriers moved by 0.10 eV (root mean square; 12% of their mean), and most where the defect rearranges the film widely. Nine more had saddles whose filled level lay over r²SCAN's conduction edge or within 0.3 eV of it, and at least four of those ionised. Even with their electrons kept at the defect, the nine fell by 25% on average (17% in HSE06 at those structures), and two by over 75%. ", "lab_check": "Nothing that this method gives for defects in this film has been checked against measurements. Against six measured amorphous oxides with Sn or Mg, HSE06's gaps were on average 31% too narrow, and HISS's and DD-PBE0's 12 and 15% off (root mean squares). What follows is of the same method in oxides of In, Ga and Zn alone. We found no measurement of single hops in a film, or of H⁻'s, so only H⁺'s long-range diffusion was tested. For H⁺ in crystalline In₂O₃, HSE06's diffusivity at 450 °C was 6 times the measured one, within our bar of 30 times, but its activation energy was 44% (0.21 eV) too high, which misses our bar of 25%. In amorphous InGaZnO₄, HSE06's diffusivity (a geometric mean of eight cells) was off from four measured ones by a factor of 12 (from the logarithms' root mean square), within the bar of 30, being about 12 times too low at 100 °C and 19 times too high at 400. Its activation energy was 54% (0.44 eV) over the slope through those four, which misses the bar of 25%, and the other methods' were 46 to 68% over. The search was widened after the first comparison, in which HSE06 had a factor of 14 and 61%. The four are from one study, by way of a later paper's figure, of films rich in H whose ratio we took to be 1:1:1, and don't lie on one line: deuterium's slope up to 200 °C is 0.89 eV, and H's from 300 °C is 1.29. In crystalline ZnO, where we set no bar as measured slopes disagree, HSE06's diffusivity at 300 °C was about 85 times two measured ones, which traps may lower. Models of films' anneals and transistors' drift that were built on like calculations have missed their tests against measurements.", "cell": {"atoms": "In20 Sn20 Zn20 O90", "side_Å": 12.4, "film's_density_g/cm³": 6.49}, "site": "cell 2, site 137, an O that was chosen at random, apart from its cell's others", "charges": [{"charge": "+1", "start": {"hydrogen_is": "a hydroxyl", "hydrogen": [{"nearest_O_Å": 0.986, "next_O_Å": 1.95, "between_those_O_Å": 2.87, "nearest_O's_metals": "Sn at 2.10 Å (6 O), In at 2.24 Å (6 O)", "Bader_charge_e": 0.62}]}, "search": "19 relaxations at neighbouring places, 37 NEBs and 46 saddles", "hops": [{"hop": "the proton moves to another O", "saddles_on_the_way": 1, "H_moves_Å": [0.98], "film's_change": {"furthest_move": "O by 0.85 Å", "move_over_0.5_Å": "1 O", "bonds_broken": "1 In–O", "bonds_made": "1 Sn–O"}, "saddle": {"its_unstable_mode_moves_most": "H", "hydrogen": [{"nearest_O_Å": 1.17, "next_O_Å": 1.32, "between_those_O_Å": 2.48, "nearest_O's_metals": "Zn at 2.02 Å (4 O), Zn at 2.04 Å (5 O), In at 2.07 Å (5 O)", "Bader_charge_e": 0.63}], "atoms_within_3.5_Å_of_the_moving_H_xyz": "H 0.00 0.00 0.00; O 1.11 -0.31 0.21; O -1.28 0.10 -0.31; Zn 0.97 -2.24 0.81; Sn -1.58 -1.78 -1.05; Zn 1.98 -0.59 -1.61; O 0.31 -1.84 -1.89; In 2.24 1.10 1.21; O 0.36 0.99 -2.59; In -1.68 1.43 -1.99; O 1.64 2.46 -0.69; O -0.16 0.56 3.02; O -0.78 -2.99 0.41; O -0.51 3.07 1.37", "imaginary_wavenumber_cm⁻¹": 767}, "end": {"hydrogen_is": "a hydroxyl", "hydrogen": [{"nearest_O_Å": 0.971, "next_O_Å": 2.64, "between_those_O_Å": 2.71, "nearest_O's_metals": "Zn at 2.07 Å (4 O), In at 2.11 Å (5 O), Zn at 2.11 Å (4 O)", "Bader_charge_e": 0.6}]}, "end_over_the_start_eV": {"r²SCAN": 0.02, "HSE06": 0.1, "DD-PBE0": 0.11, "HISS": 0.19, "HSE06, relaxed": 0.02}, "barrier_eV": {"r²SCAN": 0.32, "HSE06": 0.41, "DD-PBE0": 0.42, "HISS": 0.59, "HSE06, relaxed": 0.41}, "barrier's_range_across_methods": {"eV": 0.28, "percent_of_their_mean": 65}, "zero-point_change_eV": -0.15, "rates": {"100 °C": {"prefactor_THz": 640.0, "log10_of_the_rate_per_second": {"r²SCAN": 10.5, "HSE06": 9.3, "DD-PBE0": 9.2, "HISS": 6.8, "HSE06, relaxed": 9.3}, "range_in_decades": 3.7, "H's_rate_over_D's": 4.0}, "250 °C": {"prefactor_THz": 170.0, "log10_of_the_rate_per_second": {"r²SCAN": 11.2, "HSE06": 10.3, "DD-PBE0": 10.2, "HISS": 8.5, "HSE06, relaxed": 10.3}, "range_in_decades": 2.7, "H's_rate_over_D's": 2.7}, "400 °C": {"prefactor_THz": 89.0, "log10_of_the_rate_per_second": {"r²SCAN": 11.6, "HSE06": 10.9, "DD-PBE0": 10.8, "HISS": 9.5, "HSE06, relaxed": 10.9}, "range_in_decades": 2.1, "H's_rate_over_D's": 2.2}}}, {"hop": "the proton moves to another O", "saddles_on_the_way": 1, "H_moves_Å": [2.33], "film's_change": {"furthest_move": "O by 0.90 Å", "move_over_0.5_Å": "3 O", "bonds_made": "1 Sn–O"}, "saddle": {"its_unstable_mode_moves_most": "H", "hydrogen": [{"nearest_O_Å": 1.225, "next_O_Å": 1.27, "between_those_O_Å": 2.42, "nearest_O's_metals": "Sn at 2.10 Å (6 O), In at 2.17 Å (6 O), Sn at 2.22 Å (6 O)", "Bader_charge_e": 0.6}], "atoms_within_3.5_Å_of_the_moving_H_xyz": "H 0.00 0.00 0.00; O -0.36 -0.61 1.00; O -0.22 0.50 -1.14; Sn -2.22 -0.02 -0.05; O -1.47 1.68 0.89; Sn 0.24 -1.27 -2.10; Sn -0.34 0.92 2.43; O -1.64 -1.79 -1.02; O 1.10 -2.43 -0.66; In -0.50 -2.77 0.81; O 1.69 1.24 2.09; Zn 2.82 -1.64 -0.18; O 3.29 0.13 -0.76", "imaginary_wavenumber_cm⁻¹": 1219}, "end": {"hydrogen_is": "a hydroxyl", "hydrogen": [{"nearest_O_Å": 0.972, "next_O_Å": 2.3, "between_those_O_Å": 2.78, "nearest_O's_metals": "In at 2.16 Å (6 O), Sn at 2.17 Å (6 O), Sn at 2.34 Å (6 O)", "Bader_charge_e": 0.59}]}, "end_over_the_start_eV": {"r²SCAN": 0.42, "HSE06": 0.5, "DD-PBE0": 0.5, "HISS": 0.53, "HSE06, relaxed": 0.51}, "barrier_eV": {"r²SCAN": 0.99, "HSE06": 1.09, "DD-PBE0": 1.1, "HISS": 1.23, "HSE06, relaxed": 1.09}, "barrier's_range_across_methods": {"eV": 0.23, "percent_of_their_mean": 21}, "zero-point_change_eV": -0.11, "rates": {"100 °C": {"prefactor_THz": 160.0, "log10_of_the_rate_per_second": {"r²SCAN": 0.8, "HSE06": -0.5, "DD-PBE0": -0.6, "HISS": -2.3, "HSE06, relaxed": -0.5}, "range_in_decades": 3.2, "H's_rate_over_D's": 6.0}, "250 °C": {"prefactor_THz": 35.0, "log10_of_the_rate_per_second": {"r²SCAN": 4.0, "HSE06": 3.1, "DD-PBE0": 3.0, "HISS": 1.7, "HSE06, relaxed": 3.1}, "range_in_decades": 2.3, "H's_rate_over_D's": 3.2}, "400 °C": {"prefactor_THz": 18.0, "log10_of_the_rate_per_second": {"r²SCAN": 5.8, "HSE06": 5.1, "DD-PBE0": 5.0, "HISS": 4.1, "HSE06, relaxed": 5.1}, "range_in_decades": 1.8, "H's_rate_over_D's": 2.4}}}, {"hop": "the proton moves to another O", "saddles_on_the_way": 2, "H_moves_Å": [5.01], "film's_change": {"furthest_move": "O by 0.88 Å", "move_over_0.5_Å": "2 O", "bonds_broken": "1 In–O and 1 Zn–O", "bonds_made": "2 Sn–O"}, "saddle": {"its_unstable_mode_moves_most": "H", "hydrogen": [{"nearest_O_Å": 1.201, "next_O_Å": 1.32, "between_those_O_Å": 2.52, "nearest_O's_metals": "Sn at 2.11 Å (6 O), Sn at 2.14 Å (6 O), In at 2.51 Å (6 O)", "Bader_charge_e": 0.58}], "atoms_within_3.5_Å_of_the_moving_H_xyz": "H 0.00 0.00 0.00; O 0.86 0.52 0.67; O -0.89 -0.67 -0.71; Zn 0.01 0.28 -2.19; O 0.31 -1.84 1.43; Sn -0.25 0.05 2.40; O 1.90 0.05 -1.53; Sn 2.15 -1.14 0.25; Zn -1.44 2.08 0.08; O -0.10 2.10 -1.41; O -1.90 1.01 1.70; Sn -0.63 -2.66 -0.24; In 1.93 2.27 -0.79; O 1.48 -2.76 -0.72; Zn -3.08 -0.29 -1.19; O -2.86 1.68 -1.11", "imaginary_wavenumber_cm⁻¹": 1082}, "end": {"hydrogen_is": "a hydroxyl", "hydrogen": [{"nearest_O_Å": 1.017, "next_O_Å": 1.57, "between_those_O_Å": 2.58, "nearest_O's_metals": "Zn at 1.99 Å (4 O), Sn at 2.08 Å (6 O), Zn at 2.27 Å (5 O)", "Bader_charge_e": 0.62}]}, "end_over_the_start_eV": {"r²SCAN": -0.05, "HSE06": 0.03, "DD-PBE0": 0.03, "HISS": 0.14, "HSE06, relaxed": -0.01}, "barrier_eV": {"r²SCAN": 1.29, "HSE06": 1.42, "DD-PBE0": 1.43, "HISS": 1.62, "HSE06, relaxed": 1.42}, "barrier's_range_across_methods": {"eV": 0.32, "percent_of_their_mean": 22}, "zero-point_change_eV": -0.12, "rates": {"100 °C": {"prefactor_THz": 330.0, "log10_of_the_rate_per_second": {"r²SCAN": -3.0, "HSE06": -4.7, "DD-PBE0": -4.8, "HISS": -7.3, "HSE06, relaxed": -4.7}, "range_in_decades": 4.4, "H's_rate_over_D's": 4.9}, "250 °C": {"prefactor_THz": 83.0, "log10_of_the_rate_per_second": {"r²SCAN": 1.4, "HSE06": 0.2, "DD-PBE0": 0.1, "HISS": -1.7, "HSE06, relaxed": 0.2}, "range_in_decades": 3.1, "H's_rate_over_D's": 2.9}, "400 °C": {"prefactor_THz": 43.0, "log10_of_the_rate_per_second": {"r²SCAN": 3.9, "HSE06": 3.0, "DD-PBE0": 2.9, "HISS": 1.5, "HSE06, relaxed": 3.0}, "range_in_decades": 2.4, "H's_rate_over_D's": 2.3}}}]}, {"charge": "−1", "start": {"hydrogen_is": "H on metal", "hydrogen": [{"nearest_O_Å": 2.605, "its_metals": "Zn at 1.63 Å (4 O), Zn at 1.64 Å (3 O)", "Bader_charge_e": -0.43}]}, "search": "22 relaxations at neighbouring places, 14 NEBs and 20 saddles", "ionising": "It can give electrons to the conduction band, as it becomes a hydroxyl. In r²SCAN the lowest such way found has its top 1.14 eV over the start. That is only an upper bound, and has no rate, since the band lies well over its true edge at this k-point. That way is lower than any hop that was found at this charge, so in r²SCAN it would probably ionise first.", "hops": [{"hop": "H moves among the metals", "saddles_on_the_way": 2, "H_moves_Å": [3.8], "film's_change": {"furthest_move": "O by 1.31 Å", "move_over_0.5_Å": "1 O and 2 Zn", "bonds_broken": "2 In–O and 1 Zn–O", "bonds_made": "1 In–O, 1 Sn–O and 2 Zn–O"}, "saddle": {"its_unstable_mode_moves_most": "H", "hydrogen": [{"nearest_O_Å": 2.045, "its_metals": "In at 1.72 Å (3 O)", "Bader_charge_e": -0.29}], "atoms_within_3.5_Å_of_the_moving_H_xyz": "H 0.00 0.00 0.00; In -0.40 -0.67 1.54; O 1.83 -0.16 -0.89; Zn -2.24 0.58 -0.48; O -1.25 0.78 -2.08; O -2.35 -1.03 0.51; In 1.08 -2.05 -1.64; O -0.25 1.10 2.64; Zn 1.34 1.01 -2.37; O 2.53 0.25 1.73; Zn -0.88 2.61 1.51; O -2.59 1.88 1.02; O -0.98 -2.22 -2.34; O -0.54 -2.60 2.18"}, "end": {"hydrogen_is": "H on metal", "hydrogen": [{"nearest_O_Å": 2.465, "its_metals": "In at 1.77 Å (5 O), In at 1.89 Å (5 O)", "Bader_charge_e": -0.4}]}, "end_over_the_start_eV": {"r²SCAN": 0.25, "HSE06": 0.23, "DD-PBE0": 0.23, "HISS": 0.28, "HSE06, relaxed": 0.23}, "barrier_eV": {"r²SCAN": 1.19, "HSE06": 1.24, "DD-PBE0": 1.24, "HISS": 1.38, "HSE06, relaxed": 1.25}, "barrier's_range_across_methods": {"eV": 0.19, "percent_of_their_mean": 15}, "notes": ["It has no rates, as the start or the saddle has another imaginary mode, or the saddle none."]}, {"hop": "H moves among the metals", "saddles_on_the_way": 1, "H_moves_Å": [4.03], "film's_change": {"furthest_move": "Zn by 1.12 Å", "move_over_0.5_Å": "2 Zn", "bonds_broken": "2 Zn–O", "bonds_made": "1 Zn–O"}, "saddle": {"its_unstable_mode_moves_most": "H", "hydrogen": [{"nearest_O_Å": 2.252, "its_metals": "Zn at 1.61 Å (4 O), In at 1.91 Å (5 O)", "Bader_charge_e": -0.37}], "atoms_within_3.5_Å_of_the_moving_H_xyz": "H 0.00 0.00 0.00; Zn -1.34 -0.66 0.59; In 1.76 0.73 -0.12; O 1.65 -1.12 1.05; O -1.95 1.11 -0.63; O 0.56 2.24 0.94; O 0.79 1.54 -1.90; O -1.34 -2.30 -0.45; In -0.75 2.89 -0.67; O -1.00 -1.92 2.28; Zn -0.35 2.12 2.57; O 1.55 -2.58 -1.46; O -1.02 -0.74 -3.14; Sn 1.11 -1.38 3.00; O 0.71 0.54 3.38", "imaginary_wavenumber_cm⁻¹": 117}, "end": {"hydrogen_is": "H on metal", "hydrogen": [{"nearest_O_Å": 2.305, "its_metals": "Zn at 1.79 Å (3 O), In at 1.94 Å (5 O), In at 2.31 Å (5 O)", "Bader_charge_e": -0.44}]}, "end_over_the_start_eV": {"r²SCAN": 0.89, "HSE06": 0.86, "DD-PBE0": 0.86, "HISS": 0.88, "HSE06, relaxed": 0.86}, "barrier_eV": {"r²SCAN": 1.25, "HSE06": 1.37, "DD-PBE0": 1.37, "HISS": 1.52, "HSE06, relaxed": 1.35}, "barrier's_range_across_methods": {"eV": 0.27, "percent_of_their_mean": 20}, "zero-point_change_eV": -0.06, "rates": {"100 °C": {"prefactor_THz": 75.0, "log10_of_the_rate_per_second": {"r²SCAN": -3.0, "HSE06": -4.6, "DD-PBE0": -4.7, "HISS": -6.6, "HSE06, relaxed": -4.3}, "range_in_decades": 3.6, "H's_rate_over_D's": 1.3}, "250 °C": {"prefactor_THz": 60.0, "log10_of_the_rate_per_second": {"r²SCAN": 1.7, "HSE06": 0.6, "DD-PBE0": 0.6, "HISS": -0.8, "HSE06, relaxed": 0.8}, "range_in_decades": 2.6, "H's_rate_over_D's": 1.2}, "400 °C": {"prefactor_THz": 54.0, "log10_of_the_rate_per_second": {"r²SCAN": 4.4, "HSE06": 3.5, "DD-PBE0": 3.5, "HISS": 2.4, "HSE06, relaxed": 3.6}, "range_in_decades": 2.0, "H's_rate_over_D's": 1.2}}}]}], "note_on_the_runs": "A run of rough relaxations has up to four, with the time of all and the steps of the longest.", "run_times": ["rough r²SCAN relaxations of a search, in our DFT code, 11 runs (151 atoms): 210 to 1,367 s each on 4 vCPUs (AMD EPYC, Intel Xeon).", "rough r²SCAN bands, with their saddles and descents, in our DFT code, 51 runs (151 atoms): 188 to 5,492 s each on 4 vCPUs (AMD EPYC, Intel Xeon).", "r²SCAN saddle search and single point, in our DFT code, 6 runs (151 atoms): 245 to 575 s each on 8 vCPUs (AMD EPYC, Intel Xeon).", "single points in HSE06, DD-PBE0, HISS, with the search for lower states, in our DFT code, 10 runs (151 atoms): 544 to 1,006 s each on 16 vCPUs (AMD EPYC, Intel Xeon).", "HSE06 saddle search and single point, in our DFT code, 5 runs (151 atoms): 514 to 1,216 s each on 16 vCPUs (AMD EPYC, Intel Xeon).", "r²SCAN relaxation and single point, in our DFT code, 5 runs (151 atoms): 165 to 310 s each on 8 vCPUs (AMD EPYC, Intel Xeon).", "HSE06 relaxation and single point, in our DFT code, 5 runs (151 atoms): 334 to 670 s each on 16 vCPUs (AMD EPYC, Intel Xeon).", "the whole cell's rough r²SCAN force constants, by finite differences, in our DFT code, 7 runs (151 atoms): 140 to 164 s each on one H100."]}